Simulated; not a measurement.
{"material": "amorphous SiO₂/largely crystalline HfO₂ with an oxide layer of 50% Gd and 50% Tm", "family": "dipole layers between amorphous silica and largely crystalline hafnia", "design": {"dopant": "Tm", "codopant": "Gd", "share": 50}, "added_cations_1e14_per_cm2": {"Gd": 3.63, "Tm": 3.63}, "method": "Learned potentials made this structure. NEP89 quenched the two films, and PET-MAD relaxed them, and then, with every mass set to 25 u, melted the middle of the stack at 5000 K, held it at 3200 K for 4.5 ps, cooled it to 1400 K in 9 ps and then to 100 K, and relaxed it. r²SCAN in VASP at 420 eV (PAW, Γ point, dipole correction) then relaxed it for up to 12 steps, towards 0.12 eV/Å. Atoms tagged 0 stayed where the potentials put them, and those tagged 2 moved as one body. A threshold shift is the vacuum step of a blank, which is the same stack with a layer of HfO₂, less this stack's. The learned potential is poor for open 4f shells, so it melted Y in place of Gd, and only the DFT relaxation tells the two apart. There Gd is trivalent, with its 4f electrons held in the core, so their levels are left out of the gap. The learned potential is poor for open 4f shells, so it melted Lu in place of Tm, and only the DFT relaxation tells the two apart. There Tm is trivalent, with its 4f electrons held in the core, so their levels are left out of the gap. Our DFT code has no PAW file of Eu, Gd or Yb with 4f in the core, so VASP calculated these cells. The undoped ones are our DFT code's.", "check_against_measurements": "This method missed its check: for six elements, differences between mean shifts were 0.32 V off, where 0.25 was allowed and predicting no change gives 0.44. That supports a large change's direction, and not its size. The other quantities are unchecked. Measured with Gd alone, in other stacks: about −0.35 V from a cap of unknown dose, though +0.11 V without the gate's silicon overlayer (Caraveo-Frescas et al., Applied Physics Letters, 2012). No measured shift was compared for Tm.", "limits": "There is no silicon channel, gate metal or fixed charge, and the layer was put at the interface by hand. The potentials have no explicit long-range electrostatics. PET-MAD's energies favour large dipoles more than r²SCAN's do, so it probably exaggerates differences between layers. The slab's free faces can set its gap. The melt's height is fixed by an assumed volume for each oxide, which the added thickness mostly repeats.", "note": "This is one small glass. Its step scatters from glass to glass by 0.6 to 1.2 V, depending on the layer, so only the mean of many is a prediction. A state's shares are of its weight inside VASP's PAW spheres, and another division would give other shares.", "caution": "Some of these results are doubtful; see the notes after them.", "zero_of_the_shifts": "The blank only adds HfO₂ to HfO₂, which should shift nothing, yet its vacuum step lies 0.26 ± 0.05 V from that of the stack with no layer, for an unknown cause. So the zero of these shifts is unsure by about that much, and those from the blank were mostly more negative than the measured ones.", "threshold_shift_of_all_cells_V": {"mean": -0.281, "standard_error": 0.082, "cells": 128, "mean_from_the_stack_with_no_layer": -0.016}, "r2SCAN": {"vacuum_step_hafnia_less_silica_eV": -0.843, "slab_gap_eV": 3.835, "highest_filled_state_shares": {"O": 0.91, "Si": 0.0, "Hf": 0.01, "Tm": 0.04, "Gd": 0.03}, "lowest_empty_state_shares": {"O": 0.25, "Si": 0.01, "Hf": 0.47, "Tm": 0.12, "Gd": 0.15}, "threshold_shift_V": -0.797, "largest_force_left_eV_per_angstrom": 0.361, "dopants": {"Gd": {"effective_coordination_number": 5.42, "oxygen_bond_angstrom": 2.301, "share_of_its_oxygens_on_Si": 0.17, "share_of_its_oxygens_on_Hf": 0.72}, "Tm": {"effective_coordination_number": 4.83, "oxygen_bond_angstrom": 2.182, "share_of_its_oxygens_on_Si": 0.26, "share_of_its_oxygens_on_Hf": 0.63}}, "Si_O_Si_bridges": 45, "oxygens_on_one_Si": 6, "O_O_bonds": 0}, "HSE06_on_that_structure": {"slab_gap_eV": 4.85}, "structure_from_the_learned_potentials": {"cell_angstrom": [10.5, 10.5, 29.0], "elements": "O O Si O Si O Si O O O O Si O Si O O Si O O O O O O Si O O O O Si O O O Si Si Si O O Si O O Si O Si O O Si Si O O Si O Si Si O Si Si O O O O O O O O O O O Si O O Si Si O O Hf Hf O O O Hf Hf O O O O Hf Hf O Hf O Hf Hf O O O O O O O Hf Hf O O O O O O O O O Hf Hf O O O Hf Hf O O Hf O Hf O O O O Hf O Hf Hf O Hf Hf O O O O O Hf O Hf O O O Tm Tm O Gd O Tm O O O Gd O Tm Gd O O O O O Gd O", "tags": "00001100111011010101000000110000100001011011001110101111010001100100101011122122111212212221211121221111211112211212122221222111222112221212122111111111111111111111", "positions_angstrom": [[2.664, 7.051, 7.381], [5.564, 3.476, 7.853], [6.219, 0.589, 6.883], [2.446, 10.055, 8.793], [3.654, 3.243, 11.77], [6.533, 0.538, 10.451], [6.163, 3.412, 6.352], [1.375, 8.033, 5.348], [8.365, 9.476, 11.547], [6.833, 6.605, 9.961], [0.431, 6.959, 12.066], [8.824, 4.387, 7.17], [4.618, 3.969, 12.898], [8.161, 3.327, 11.751], [7.292, 1.156, 7.995], [0.714, 5.227, 10.184], [5.41, 6.345, 5.859], [4.219, 7.03, 9.764], [6.736, 7.254, 5.549], [0.19, 9.608, 10.154], [0.376, 8.959, 7.6], [8.032, 5.595, 7.85], [9.531, 3.603, 8.41], [0.558, 3.048, 8.432], [3.46, 4.846, 8.431], [6.916, 9.828, 6.148], [3.537, 1.686, 11.979], [7.569, 2.945, 10.278], [0.179, 8.973, 6.002], [4.008, 6.889, 5.165], [3.392, 2.081, 8.453], [5.607, 4.732, 5.535], [5.852, 5.046, 12.98], [7.649, 8.38, 6.34], [3.836, 6.4, 8.308], [9.908, 4.815, 6.03], [5.872, 1.86, 5.886], [9.69, 10.382, 11.129], [5.21, 6.528, 7.457], [1.476, 7.615, 9.633], [0.797, 3.895, 11.068], [7.77, 8.082, 7.95], [5.528, 7.156, 10.729], [9.39, 6.984, 9.777], [9.162, 8.438, 5.702], [3.307, 0.58, 7.83], [8.035, 6.816, 8.915], [10.068, 3.472, 20.151], [9.86, 3.671, 11.885], [0.934, 4.253, 5.924], [2.124, 3.919, 12.001], [4.21, 3.451, 8.716], [7.606, 1.422, 9.604], [8.123, 2.188, 12.882], [1.16, 9.088, 9.003], [6.79, 9.884, 11.58], [0.987, 2.714, 5.302], [4.388, 3.551, 10.34], [1.383, 4.032, 7.454], [1.86, 5.415, 5.291], [4.829, 0.07, 7.579], [1.029, 2.76, 9.94], [9.092, 0.998, 10.087], [2.594, 0.757, 6.375], [7.766, 3.491, 6.371], [7.287, 4.581, 12.318], [0.278, 0.039, 5.495], [2.464, 6.873, 5.761], [6.318, 10.373, 13.054], [0.528, 1.597, 7.684], [0.355, 6.779, 10.463], [1.073, 1.298, 6.154], [7.13, 5.108, 17.748], [2.264, 3.427, 19.914], [8.704, 5.092, 19.676], [2.381, 8.666, 23.415], [0.91, 8.668, 22.021], [4.63, 4.793, 18.045], [8.881, 8.677, 21.814], [2.383, 1.664, 23.414], [8.351, 8.698, 19.722], [9.342, 0.745, 14.904], [4.767, 6.681, 20.013], [1.235, 10.417, 23.835], [0.012, 0.315, 12.428], [2.382, 5.162, 23.412], [10.298, 3.415, 22.299], [4.578, 1.98, 18.052], [7.635, 5.167, 23.399], [3.68, 6.914, 23.784], [5.045, 6.916, 22.309], [3.47, 1.75, 19.752], [3.678, 10.415, 23.79], [4.856, 3.401, 20.175], [9.552, 8.506, 18.146], [2.268, 6.499, 15.114], [8.882, 1.666, 21.817], [8.14, 3.136, 15.454], [0.913, 5.164, 22.016], [5.042, 10.416, 22.311], [5.854, 6.769, 18.347], [7.087, 1.616, 17.954], [4.708, 0.131, 20.058], [10.13, 6.816, 20.173], [3.627, 8.67, 21.829], [6.597, 8.643, 18.29], [9.943, 5.104, 18.001], [7.553, 6.776, 19.742], [4.566, 7.044, 16.803], [6.157, 8.667, 22.015], [5.046, 3.415, 22.308], [0.898, 3.374, 18.393], [9.977, 10.431, 20.122], [6.159, 1.664, 22.022], [9.991, 1.864, 18.106], [10.3, 6.916, 22.297], [3.49, 5.078, 19.743], [8.932, 6.919, 23.767], [6.489, 10.414, 23.833], [7.634, 8.667, 23.4], [8.885, 5.168, 21.814], [0.58, 6.697, 14.04], [1.235, 3.416, 23.835], [8.93, 10.419, 23.777], [3.631, 1.663, 21.828], [1.451, 10.349, 16.293], [0.632, 10.398, 14.362], [4.371, 10.059, 17.008], [7.636, 1.665, 23.405], [10.297, 10.419, 22.302], [3.679, 3.411, 23.784], [5.762, 0.022, 18.371], [8.701, 1.619, 19.638], [6.159, 5.167, 22.014], [6.49, 3.419, 23.83], [1.237, 6.913, 23.83], [1.98, 5.644, 18.615], [8.93, 3.418, 23.77], [0.464, 6.956, 18.41], [3.631, 5.162, 21.828], [6.087, 3.341, 18.46], [0.913, 1.667, 22.02], [6.491, 6.918, 23.828], [7.447, 10.483, 19.82], [9.96, 2.768, 14.233], [4.216, 0.357, 13.335], [9.859, 5.231, 14.635], [7.194, 1.302, 14.688], [4.876, 1.521, 14.928], [7.97, 5.084, 15.677], [1.744, 8.394, 18.07], [5.354, 6.329, 12.114], [7.54, 3.414, 19.836], [3.678, 5.176, 16.033], [2.735, 9.681, 14.191], [0.511, 10.26, 18.148], [2.967, 8.592, 16.193], [0.082, 8.39, 14.725], [1.994, 1.308, 18.524], [6.071, 5.316, 14.579], [2.204, 3.556, 16.807], [5.754, 8.697, 11.164], [3.0, 1.466, 16.266], [1.348, 1.838, 14.541]]}, "structure_after_r2SCAN": {"cell_angstrom": [10.5, 10.5, 29.0], "elements": "O O Si O Si O Si O O O O Si O Si O O Si O O O O O O Si O O O O Si O O O Si Si Si O O Si O O Si O Si O O Si Si O O Si O Si Si O Si Si O O O O O O O O O O O Si O O Si Si O O Hf Hf O O O Hf Hf O O O O Hf Hf O Hf O Hf Hf O O O O O O O Hf Hf O O O O O O O O O Hf Hf O O O Hf Hf O O Hf O Hf O O O O Hf O Hf Hf O Hf Hf O O O O O Hf O Hf O O O Tm Tm O Gd O Tm O O O Gd O Tm Gd O O O O O Gd O", "tags": "00001100111011010101000000110000100001011011001110101111010001100100101011122122111212212221211121221111211112211212122221222111222112221212122111111111111111111111", "positions_angstrom": [[2.664, 7.051, 7.381], [5.564, 3.476, 7.853], [6.219, 0.589, 6.883], [2.446, 10.055, 8.793], [3.588, 3.242, 11.738], [6.487, 0.581, 10.462], [6.163, 3.412, 6.352], [1.375, 8.033, 5.348], [8.313, 9.436, 11.408], [6.816, 6.619, 9.966], [0.339, 6.983, 11.95], [8.824, 4.387, 7.17], [4.492, 4.02, 12.892], [8.083, 3.318, 11.719], [7.292, 1.156, 7.995], [0.693, 5.195, 10.14], [5.41, 6.345, 5.859], [4.195, 7.031, 9.76], [6.736, 7.254, 5.549], [0.198, 9.584, 10.141], [0.376, 8.959, 7.6], [8.032, 5.595, 7.85], [9.531, 3.603, 8.41], [0.558, 3.048, 8.432], [3.46, 4.846, 8.431], [6.916, 9.828, 6.148], [3.495, 1.679, 11.883], [7.528, 2.958, 10.229], [0.179, 8.973, 6.002], [4.008, 6.889, 5.165], [3.392, 2.081, 8.453], [5.607, 4.732, 5.535], [5.786, 5.045, 12.935], [7.649, 8.38, 6.34], [3.836, 6.4, 8.308], [9.908, 4.815, 6.03], [5.872, 1.86, 5.886], [9.616, 10.372, 11.003], [5.21, 6.528, 7.457], [1.479, 7.594, 9.584], [0.74, 3.873, 11.045], [7.77, 8.082, 7.95], [5.501, 7.17, 10.718], [9.382, 6.978, 9.704], [9.162, 8.438, 5.702], [3.307, 0.58, 7.83], [8.005, 6.813, 8.904], [9.59, 3.34, 19.726], [9.781, 3.662, 11.818], [0.934, 4.253, 5.924], [2.06, 3.912, 11.988], [4.21, 3.451, 8.716], [7.556, 1.44, 9.583], [8.018, 2.164, 12.826], [1.171, 9.08, 8.99], [6.756, 9.885, 11.547], [0.987, 2.714, 5.302], [4.37, 3.582, 10.343], [1.383, 4.032, 7.454], [1.86, 5.415, 5.291], [4.829, 0.07, 7.579], [1.013, 2.734, 9.937], [9.052, 0.979, 9.962], [2.594, 0.757, 6.375], [7.766, 3.491, 6.371], [7.198, 4.574, 12.262], [0.278, 0.039, 5.495], [2.464, 6.873, 5.761], [6.304, 10.305, 13.042], [0.528, 1.597, 7.684], [0.336, 6.753, 10.366], [1.073, 1.298, 6.154], [6.678, 4.916, 17.562], [1.838, 3.208, 19.591], [8.19, 4.925, 19.292], [1.862, 8.474, 23.01], [0.391, 8.477, 21.617], [4.176, 4.587, 17.686], [8.362, 8.485, 21.41], [1.864, 1.472, 23.01], [7.876, 8.526, 19.341], [9.225, 0.599, 14.812], [4.236, 6.494, 19.641], [0.716, 10.225, 23.431], [-0.149, 0.414, 12.299], [1.863, 4.97, 23.008], [9.78, 3.223, 21.894], [4.165, 1.759, 17.759], [7.116, 4.975, 22.994], [3.161, 6.722, 23.38], [4.526, 6.724, 21.904], [3.02, 1.54, 19.401], [3.16, 10.223, 23.385], [4.385, 3.21, 19.803], [9.065, 8.331, 17.762], [2.122, 6.321, 14.76], [8.363, 1.474, 21.412], [8.086, 3.073, 15.379], [0.394, 4.972, 21.611], [4.524, 10.224, 21.907], [5.416, 6.582, 18.066], [6.645, 1.442, 17.454], [4.24, -0.085, 19.688], [9.617, 6.637, 19.782], [3.108, 8.478, 21.424], [6.163, 8.454, 17.984], [9.33, 5.08, 17.515], [7.064, 6.613, 19.449], [4.275, 6.827, 16.436], [5.638, 8.475, 21.611], [4.527, 3.223, 21.904], [0.521, 3.131, 18.063], [9.507, 10.244, 19.73], [5.64, 1.472, 21.618], [9.55, 1.679, 17.736], [9.781, 6.724, 21.893], [3.002, 4.876, 19.351], [8.413, 6.727, 23.362], [5.97, 10.222, 23.429], [7.115, 8.475, 22.996], [8.366, 4.976, 21.409], [0.395, 6.57, 13.856], [0.716, 3.224, 23.431], [8.411, 10.227, 23.373], [3.112, 1.471, 21.424], [1.233, 10.218, 16.024], [0.466, 10.27, 14.136], [4.076, 9.86, 16.618], [7.118, 1.473, 23.0], [9.778, 10.227, 21.897], [3.16, 3.22, 23.38], [5.345, -0.157, 18.031], [8.267, 1.441, 19.258], [5.64, 4.975, 21.61], [5.971, 3.228, 23.425], [0.718, 6.721, 23.426], [1.372, 5.377, 18.384], [8.411, 3.226, 23.365], [-0.031, 6.785, 18.035], [3.112, 4.97, 21.424], [5.63, 3.143, 18.127], [0.394, 1.475, 21.615], [5.972, 6.726, 23.424], [7.003, 10.346, 19.409], [9.848, 2.659, 14.111], [4.14, 0.232, 13.154], [9.722, 5.114, 14.458], [7.053, 1.263, 14.778], [4.686, 1.498, 14.732], [7.932, 5.017, 15.666], [1.274, 8.183, 17.708], [5.316, 6.365, 12.112], [7.079, 3.18, 19.473], [3.579, 4.952, 15.514], [2.527, 9.599, 13.893], [0.038, 10.078, 17.718], [2.635, 8.377, 15.874], [0.003, 8.251, 14.644], [1.514, 1.158, 18.205], [5.956, 5.255, 14.538], [1.764, 3.399, 16.514], [5.693, 8.726, 11.11], [2.717, 1.342, 15.95], [1.212, 1.685, 14.279]]}, "notes_on_the_results": {"known_limit": "Where our DFT code holds a lanthanide's 4f shell in the core, it uses pslibrary's PAW files with an added f projector. That projector was set by agreement with VASP, so a repeat in VASP isn't wholly independent. "}, "run_times": ["melt and quench of 2 cells with the learned potential PET-MAD, 64 runs (164 atoms): 3,252 to 5,712 s each on 4 vCPUs (AMD EPYC, Intel Xeon).", "r²SCAN relaxation in VASP, 128 runs (164 atoms): 1,380 to 11,804 s each on 16 vCPUs (AMD EPYC, Intel Xeon).", "HSE06 single point in VASP, 4 runs (164 atoms): 1,364 to 2,276 s each on 16 vCPUs (AMD EPYC)."]}